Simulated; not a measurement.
{"formula": "YNi6Si6", "space_group": "P-4b2", "property": "surface energy and work function", "of": {"face": "(0 0 1)", "termination": "half a plane of Y, with 2 Si at 0.88 Å beneath it as cut"}, "method": {"name": "r²SCAN on a slab", "program": "dft", "known_error": "In our r²SCAN tests, work functions were 0.2 eV too low on average and up to 0.7 (37 faces of 16 crystals), and five elements' mean surface energies within 21% of measurement; compounds' are untested."}, "notes": ["The slab has no spin, so any moment that Ni would take up at the face is left out.", "The surface stress is rough: in our test on one face of a metal, it went from 0.8 to 1.9 N/m with the mesh and the thickness.", "The cut leaves half of one plane on each side, and a face that ends in a whole plane can have very different values.", "The cut breaks 20.4 Y–Ni (3.08 to 3.26 Å), 20.4 Y–Si (3.04 to 3.30 Å), 13.6 Ni–Si (2.30 Å) and 13.6 Si–Si (2.59 Å) bonds per nm², for the two new faces together.", "The slab is bare and stoichiometric. A learned potential (PET-OMat) chose its cut and starting positions, from which r²SCAN relaxed it. A reconstruction may have been missed, and no other thickness was tried."], "caution": "The crystal's structure or ground state is in some doubt; see the notes after the results.", "structure": {"cell": {"a": 7.674, "c": 11.092}, "sites": [["Y", "2c", 0, 0.5, 0], ["Y", "2d", 0, 0.5, 0.5], ["Ni", "8i", 0.0571, 0.3107, 0.249], ["Ni", "8i", 0.1246, 0.8647, 0.9266], ["Ni", "8i", 0.158, 0.1773, 0.6237], ["Si", "8i", 0.0694, 0.7119, 0.7491], ["Si", "8i", 0.1093, 0.1372, 0.4209], ["Si", "8i", 0.1573, 0.8313, 0.1311]], "relaxed_in": "r²SCAN", "starting_structure": "a calculated one from the Materials Cloud three-dimensional crystals database, as copied in the data set Massive Atomic Diversity", "slab": {"atoms": 52, "thickness_A": 11.1, "surface_cell": {"a": 7.67, "b": 7.67, "gamma": 90.0}}}, "values": {"surface_energy_J_per_m2": 1.62, "work_function_eV": 3.91, "tensile_surface_stress_averaged_over_directions_N_per_m": 2.8, "outer_atoms_move_out_from_slab_middle_A": {"Y": -0.39}}, "ground_state": {"method": "r²SCAN", "program": "dft", "energy_above_hull_meV_per_atom": 0, "magnetic_order": "none"}, "notes_on_the_results": {"notes": ["Another cut of this face gives 1.64 J/m², as the mean of its two sides.", "The remaining notes are on the crystal's structure and ground state.", "Learned potentials relaxed some other structures of this formula and put them higher, and DFT didn't calculate them, so one may still be lower."]}, "run_times": {"this_property": ["The learned potential PET-OMat, first guess at the structure, which DFT may not use (52 atoms): 11 s on 4 vCPUs (AMD EPYC).", "The learned potential PET-OMat, screening and relaxations of candidate slabs, 4 runs: from 1.7 min (at most 112 atoms, 1 face) to 8.7 min (at most 181 atoms, 5 faces) on 16 vCPUs (AMD EPYC), summing to 19 min.", "r²SCAN relaxation in a fixed cell, 6 runs (cell with vacuum): from 2.0 min (52 atoms, 25 k-points, 4 steps) to 9.3 min (104 atoms, 20 k-points, 5 steps) on 16 vCPUs, summing to 27 min.", "r²SCAN single point, 9 runs: from 49 s (52 atoms, 64 k-points, cell with vacuum) to 10 min (104 atoms, 40 k-points, cell with vacuum) on 16 vCPUs, summing to 45 min.", "Together these used 24 vCPU-hours.", "These runs were for 6 cuts of its faces together."]}}